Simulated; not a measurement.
{"formula": "K4Ge9O20", "space_group": "I4_1/a", "property": "relaxed structure and formation energy", "method": {"name": "r²SCAN", "program": "dft", "known_error": "On oxides and halides in our tests, it missed measured formation enthalpies by 0.07 eV per atom and volumes by 1% on average. Its competing phases and elements may have used any of our builds. Put on one zero, their energies agreed within 0.13 meV per atom in nine of ten, but about one magnetic run in fifty ended in another state."}, "notes": ["A learned potential took the relaxation's first steps, and DFT finished it. No distortion of lower symmetry was looked for, except any that an order of spins or orbitals brings, so the crystal may be unstable against one.", "The hull is built from a list of measured and predicted phases of these elements, in the same method. Most of those were relaxed by a learned potential and then loosely by DFT, which in a few left the potential's cell as it was.", "A label such as Ge1 counts that element's sites, in the structure's order.", "The formation energy is relative to bcc K, diamond Ge and O₂ molecules.", "Our list of phases has no other structure of this formula, so none was compared.", "The gap in r²SCAN is typically 20 to 30% too narrow, by our tests."], "values": {"formation_energy_eV_per_atom": -1.923, "energy_above_hull_meV_per_atom": 0, "cohesive_energy_eV_per_atom": 4.81, "band_gap_eV": 4.01, "gap_is_direct": false, "least_direct_gap_eV": 4.03, "density_g_per_cm3": 4.0, "volume_Å3_per_atom": 14.22, "magnetic_order": "none", "dimensions_of_bonding": 3, "is_polar": false, "nearest_neighbours_Å": {"Ge–O": 1.74, "K–O": 2.64}, "neighbours": {"K": "7 O at 2.64 to 3.06 Å [1 more O at 3.62 Å]", "Ge1 and Ge3": "4 O at 1.74 to 1.77 Å [GeO₄ tetrahedron, angles 102 to 119°]", "Ge2": "6 O at 1.83 to 1.98 Å [GeO₆ octahedron, angles 81 to 96°]", "O1": "3 Ge (1 at 1.92, 1 at 1.97 and 1 at 1.98 Å)", "O2": "2 Ge at 1.75 and 1.83 Å (123° apart) and 2 K at 2.69 and 2.70 Å", "O3 and O4": "2 Ge at 1.74 to 1.88 Å (119 to 120° apart) and 2 K (1 at 2.64 to 2.72 and 1 at 2.97 to 3.06 Å)", "O5": "2 Ge at 1.76 and 1.77 Å (141° apart) and 1 K at 2.85 Å"}, "shortest_distances_of_other_pairs_Å": {"Ge–Ge": 2.93, "K–Ge": 3.34}, "lowest_mixture_of_other_formulas": [{"formula": "K2Ge4O9", "space_group": "P-3c1", "share_of_atoms": 0.909, "formation_energy_eV_per_atom": -1.929}, {"formula": "GeO2", "space_group": "P4_2/mnm", "share_of_atoms": 0.091, "formation_energy_eV_per_atom": -1.818, "structure_is_from": "the Materials Project"}], "energy_above_that_mixture_meV_per_atom": -4}, "structure": {"origin_choice": 2, "cell": {"a": 15.777, "c": 7.542}, "sites": [["K", "16f", 0.0861, 0.0569, 0.1561], ["Ge", "4a", 0, 0.25, 0.125], ["Ge", "16f", 0.024, 0.342, 0.7586], ["Ge", "16f", 0.1409, 0.057, 0.683], ["O", "16f", 0.0212, 0.3283, 0.5062], ["O", "16f", 0.0284, 0.3391, 0.0013], ["O", "16f", 0.0375, 0.0571, 0.7628], ["O", "16f", 0.1272, 0.4009, 0.7513], ["O", "16f", 0.1731, 0.4539, 0.3768]], "relaxed_in": "r²SCAN", "before_relaxation": {"source": "a calculated one from the Materials Project", "space_group": "I4_1/a", "origin_choice": 2, "cell": {"a": 15.981, "c": 7.64}, "sites": [["K", "16f", 0.0862, 0.057, 0.1577], ["Ge", "4a", 0, 0.25, 0.125], ["Ge", "16f", 0.0237, 0.3421, 0.7584], ["Ge", "16f", 0.1412, 0.0571, 0.6831], ["O", "16f", 0.0212, 0.3288, 0.5058], ["O", "16f", 0.0285, 0.3393, 0.0018], ["O", "16f", 0.0378, 0.0565, 0.7633], ["O", "16f", 0.1274, 0.4015, 0.7514], ["O", "16f", 0.1735, 0.4537, 0.3752]]}}, "notes_on_the_results": {"notes": ["Through their 4 O, Ge1 and Ge3 each share corners with 4 Ge (Ge–O–Ge 119 to 141°). Through its 6 O, Ge2 shares edges with 3 Ge, and corners with 3 Ge (Ge–O–Ge 119 to 123°). That count leaves out K.", "The relaxed crystal is itself among the listed phases, one from the Materials Project, and the Materials Project or the COD lists a sample in its space group.", "No moments survive from a start with parallel spins.", "The band gap is indirect, from the zone-boundary point k = (1, 0, 0) to Γ. The least direct gap lies at Γ. Here k is in the reciprocal axes of the conventional cell."]}, "run_times": {"relaxation_and_ground_state": ["The learned potential PET-MAD, first guess at the structure, which DFT may not use (66 atoms): 21 s on 4 vCPUs (AMD EPYC).", "r²SCAN single point, 2 runs (66 atoms): 13 s (45 k-points) and 24 s (3×3×3 k-mesh, spin-polarised) on 16 vCPUs (AMD EPYC).", "r²SCAN relaxation (66 atoms, 3×3×3 k-mesh, 4 steps): 18 s on 16 vCPUs (AMD EPYC).", "r²SCAN single point with band energies, 2 runs (66 atoms, 3×3×3 k-mesh): 15 s (bands at 9 k-points) and 33 s (bands at 39 k-points) on 16 vCPUs (AMD EPYC).", "Together these used 29 vCPU-minutes."]}}